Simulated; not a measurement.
{"formula": "Pd5Al3", "space_group": "Pbam", "property": "phonon-limited electrical resistivity", "method": {"name": "Harmonic phonons and their coupling to the electrons by linear response in r²SCAN, without spin–orbit coupling, and then the Boltzmann equation, whose result our own script scales to the converged plasma energy", "program": "dft", "known_error": "In our tests it gave 0.35 to 1.6 times the measured resistivities of 37 compounds, and typically 0.85 times."}, "notes": ["The mesh of phonons stands for a supercell 13 Å wide. The electrons' smearing of 0.4 eV, with which the phonons were calculated, can hide a weak charge-density wave. For the sums over the Fermi surface, the phonons and their coupling were interpolated onto a much denser mesh.", "The resistivity that is given without an axis is the inverse of the conductivity's mean over directions, the mean free path is a mean too, and the plasma energy a root mean square.", "The mean free path isn't scaled to the converged plasma energy, and its convergence with the mesh for the Fermi surface wasn't checked. With an eighth of the points on the mesh for the Fermi surface, the resistivity comes out within 1%, and the wire's differs by under 1%. The full mesh's density of states is within 3% of the converged one. The phonons' own mesh wasn't refined. At q = (0, 0.5, 0), q = (0, 0.5, 0.5), q = (0.5, 0.5, 0) and q = (0.5, 0.5, 0.5) in the reciprocal axes of the cell that is given, where a distortion would double the primitive cell, the phonons are merely interpolated, so an instability there could be missed.", "In our tests on 20 superconductors, λ in r²SCAN was typically 1.5 times the value inferred from experiment."], "caution": "The crystal's structure or ground state is in some doubt; see the notes after the results.", "structure": {"cell": {"a": 5.376, "b": 10.511, "c": 4.045}, "sites": [["Pd", "2a", 0, 0, 0], ["Pd", "4g", 0.0959, 0.2673, 0], ["Pd", "4h", 0.1869, 0.6061, 0.5], ["Al", "2c", 0, 0.5, 0], ["Al", "4h", 0.1641, 0.8581, 0.5]], "relaxed_in": "r²SCAN", "starting_structure": "a calculated one from the Materials Project"}, "values": {"resistivity_300K_microohm_cm": 22, "resistivity_by_axis_300K_microohm_cm": {"a": 28, "b": 21, "c": 20}, "resistivity_rise_300K_percent_per_K": 0.36, "resistivity_77K_microohm_cm": 3.8, "resistivity_of_8nm_wire_along_best_of_three_axes_300K_microohm_cm": 37, "current_weighted_mean_free_path_300K_nm": 8.5, "drude_lifetime_300K_fs": 15, "electronic_thermal_conductivity_by_wiedemann_franz_300K_W_per_m_K": 33, "plasma_energy_eV": 3.8, "plasma_energy_by_axis_eV": {"a": 3.5, "b": 4.0, "c": 4.1}, "root_mean_square_fermi_speed_1e6_m_per_s": 0.48, "states_of_both_spins_at_fermi_level_per_eV_per_atom": 0.35, "electron_phonon_coupling_lambda": 0.27, "transport_electron_phonon_coupling": 0.29, "phonon_energy_below_which_half_of_the_transport_coupling_lies_meV": 14, "phonon_energy_below_which_half_of_the_resistivity_at_77K_lies_meV": 12}, "ground_state": {"method": "r²SCAN", "program": "dft", "energy_above_hull_meV_per_atom": 0, "magnetic_order": "none"}, "notes_on_the_results": {"notes": ["In μΩ cm, the resistivity is 1207 times the transport coupling, λ_tr, over the square of the plasma energy in eV, times 0.96 for how fully 300 K excites the phonons, and times 0.99 for the rest: the current favours the states that scatter least, and the bands change within kT of the Fermi level. The rise with temperature and the value at 77 K are by Ziman's formula, which at 77 K lay 10 to 80% above the full Boltzmann equation in our tests.", "The wire is a square one along c, the best of three directions at right angles, whose walls scatter every electron diffusely. Wires in other directions may differ: in our two tests on cubic metals, they gave up to 7% more in NiAl, and about twice as much in ReO₃.", "The remaining notes are on the crystal's structure and ground state.", "Learned potentials relaxed some other structures of this formula and put them higher, and DFT didn't calculate them, so one may still be lower."]}, "run_times": {"this_property": ["r²SCAN single point (16 atoms, 48 k-points): 10 s on 4 vCPUs (AMD EPYC).", "r²SCAN single point (16 atoms, 378 k-points): 14 s on 16 vCPUs (AMD EPYC).", "r²SCAN relaxation (16 atoms, 180 k-points, 2 steps): 10 s on 16 vCPUs (AMD EPYC).", "r²SCAN DFPT electron–phonon coupling with its ground state, Boltzmann resistivity and Eliashberg equations (16 atoms, 216 k-points, 8-point q-mesh, 1,728-point fine k- and q-mesh): 94 min on 60 vCPUs (Intel Xeon).", "Together these used 94 vCPU-hours."]}}